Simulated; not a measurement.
{"formula": "BiMnO3", "space_group": "Pnma", "property": "effective masses", "method": {"name": "r²SCAN+U without spin–orbit coupling or phonons, as the bare bands' conductivity masses, averaged over each edge's carriers at 300 K", "program": "The DFT code and BoltzTraP2 26.3.1", "known_error": "We have no test on magnets, whose masses depend strongly on the functional and the U."}, "notes": ["A carrier's mass is the harmonic mean over directions.", "The distance to the next band is the least at one k-point, among the states within 0.1 eV of the edge.", "A density-of-states mass is that of one band with both spins which would hold as many carriers.", "The moments are held in their order, which a real crystal may have lost at 300 K. Another order, even of nearly the same energy, can halve or double a heavy mass.", "These masses can depend strongly on the U, and with the same U two codes differed by a quarter in one of our tests. Real carriers in such a crystal may hop as small polarons, which are left out.", "Coordinates of k are in the reciprocal axes of the conventional cell.", "The remaining notes are on the crystal's structure and ground state.", "In our tests on oxides, the gap in r²SCAN with a U missed measured ones by 0.5 eV on average, and was about as often too wide as too narrow.", "r²SCAN+U can choose the wrong magnetic order, or give one to a crystal that really has none."], "caution": "Some of these results are doubtful; see the notes after them.", "values": {"electron_mass_mₑ": 1.3, "electron_masses_by_direction_mₑ": {"along b": 0.55, "along a": 3.8, "along c": 5.1}, "electron_density_of_states_mass_mₑ": 1.7, "effective_density_of_conduction_states_at_300_K_per_cm3": 5.8e+19, "conduction_bottom_at": "Γ", "distance_to_the_next_conduction_band_of_its_spin_eV": 0.8, "distance_to_the_conduction_bottom_of_the_other_spin_eV": 1.79, "hole_mass_mₑ": 2.2, "hole_masses_by_direction_mₑ": {"along a": 1.5, "along c": 2.8, "along b": 2.9}, "hole_density_of_states_mass_mₑ": 4.3, "effective_density_of_valence_states_at_300_K_per_cm3": 2.2e+20, "valence_top_at": "near k = (0.25, 0, 0.04)", "distance_to_the_next_valence_band_of_its_spin_eV": 0.07, "distance_to_the_valence_top_of_the_other_spin_eV": 0.59}, "structure": {"cell": {"a": 5.916, "b": 7.593, "c": 5.423}, "sites": [["Bi", "4c", 0.0678, 0.25, 0.4907], ["Mn", "4a", 0, 0, 0], ["O", "4c", 0.4708, 0.25, 0.597], ["O", "8d", 0.1776, 0.5435, 0.7083]], "relaxed_in": "r²SCAN+U (U = 1.7 eV on Mn)", "starting_structure": "a calculated one from the Materials Project"}, "ground_state": {"method": "r²SCAN+U", "program": "dft", "energy_above_hull_meV_per_atom": 30, "magnetic_order": "ferromagnetic"}, "notes_on_the_results": {"notes": ["HSE06 puts the valence top at Γ, so the holes' masses may differ from these.", "The gap of these bands, 0.45 eV, is well under HSE06's, 1.73, but HSE06 can overstate the gaps of such compounds, so either may be the nearer.", "The real crystal may be a metal, without these band edges.", "The remaining notes are on the crystal's structure and ground state.", "Another structure of this formula, one from the Materials Project in space group C2/c, lies 9 meV per atom below the crystal.", "The gap depends on the magnetic order: on the k-points of the final runs in r²SCAN+U, an order with opposed spins at +6.2 meV per Mn has a gap about 0.5 eV wider than the given order's.", "The search for the ground state also went on from the structure and moments of another calculation of this crystal, which had ended lower than its usual starts, and whose times aren't counted here. That calculation began from its own structure, in space group Pnma, which may have been a measured one."]}, "run_times": {"this_property": ["r²SCAN+U single point with band energies, 7 runs (20 atoms, 160 k-points, spin-polarised): from 14 s (bands at 1 k-point) to 5.0 min (bands at 320 k-points) on 16 vCPUs (Intel Xeon), summing to 9.9 min.", "BoltzTraP2, band interpolation and Boltzmann transport (20 atoms, 6 bands, 723 irreducible k-points): 24 s on 4 vCPUs (AMD EPYC).", "Together these used 2.7 vCPU-hours."]}}